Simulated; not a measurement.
{"formula": "Y4CO2N", "space_group": "I4/mmm", "property": "orbital make-up of the electronic states", "method": {"name": "r²SCAN, with Löwdin's projections of the states", "program": "our DFT code", "known_error": "In our tests on 61 crystals, our DFT code and VASP agreed within 0.05 eV on a centre and 1 point on a share nine times in ten, but another choice of orbitals often changes a share by 10 to 60% of itself, and typically moves a centre by 0.1 eV, or by 0.3 for an early metal's d and 0.7 for a metal's p."}, "notes": ["Our DFT code projects the states on free atoms' orbitals, made orthogonal by Löwdin's method, and our own script averages over energy, so counts and shares are approximate.", "A shell's centre is the mean energy of the middle 80% of its filled states, over all its element's atoms, and its marks are the means around their 10% and 90% points. Its count includes its share of the bonds, so a formally empty shell has one too.", "What a shell has below the lowest energy that is counted, as in the 2s bands of N, O and F, is left out, so its count can be short.", "Energies are from the Fermi level, and states are counted down to −12 eV. A shell may have gaps between its marks, so its centre is a mean and needn't be a level. Weight in a distant band can pull a mark far out, and the centre too.", "Densities of states are of both spins, and are converged to about 5%, except beside narrow peaks and in dips. Those at the Fermi level are averaged over about 0.1 eV, so beside a steep edge they take in its tail.", "The rest of the states lies in shells that aren't named, such as most elements' outer s, or in no orbital, as between the atoms. Most metals' empty p shells aren't projected on, so their neighbours' counts and shares take in part of that weight.", "The d shell of Y is wide enough to take in part of the neighbours' states, so its weight in the filled states and at the Fermi level can be too high."], "values": {"filled_shells": {"Y 4d": {"electrons_per_atom": 1.6, "centre_eV": -3.74, "lower_mark_eV": -7.5, "upper_mark_eV": -0.9}, "C 2p": {"electrons_per_atom": 3.4, "centre_eV": -2.22, "lower_mark_eV": -3.3, "upper_mark_eV": -1.3}, "O 2p": {"electrons_per_atom": 4.9, "centre_eV": -6.08, "lower_mark_eV": -6.8, "upper_mark_eV": -5.4}, "N 2p": {"electrons_per_atom": 4.2, "centre_eV": -3.57, "lower_mark_eV": -4.3, "upper_mark_eV": -2.4}}, "states_at_the_fermi_level_per_eV_per_atom": 0.17, "mean_states_per_eV_per_atom_in_ranges_from_the_fermi_level": {"−1.5 to 0 eV": 0.13, "−0.3 to 0 eV": 0.16, "0 to 0.3 eV": 0.19, "0 to 1.5 eV": 0.27}, "shares_at_the_fermi_level_percent": {"Y 4d": 80, "C 2p": 10, "N 2p": 4, "O 2p": 4, "the rest": 3}, "states_at_the_fermi_level_per_eV_per_atom_of_its_element": {"Y 4d": 0.28, "C 2p": 0.13, "O 2p": 0.027, "N 2p": 0.061}}, "structure": {"cell": {"a": 4.91, "c": 9.736}, "sites": [["Y", "4c", 0, 0.5, 0], ["Y", "4e", 0, 0, 0.2512], ["C", "2a", 0, 0, 0], ["O", "4d", 0, 0.5, 0.25], ["N", "2b", 0, 0, 0.5]], "relaxed_in": "r²SCAN", "starting_structure": "a calculated one from the Alexandria database"}, "ground_state": {"method": "r²SCAN", "program": "our DFT code", "energy_above_hull_meV_per_atom": 28, "magnetic_order": "none"}, "notes_on_the_results": {"notes": ["Within 1.5 eV of the Fermi level the density of states, per eV and atom and averaged over about 0.1 eV, is highest (0.38) at the upper end of that range. Within 1.5 eV of the Fermi level it is lowest (0.063) at −1.05 eV."]}, "run_times": {"this_property": ["Our DFT code, r²SCAN single point with density of states (8 atoms, 8×8×8 k-mesh, 15×15×15 k-mesh for the density of states): 11 s on 16 vCPUs (AMD EPYC)."]}}